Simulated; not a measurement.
{"series": "Wet etching by H₂O₂, as an oxidant, with 1 further water molecule: MH–H with two M′H₃ groups", "what_changes": "the elements M and M′", "about": "These values are gathered from the members' own records, and the series may have further members that aren't given here. A pair of members is compared in the methods that have both. The methods disagree on it if two put it in opposite orders, each by more than any stated margin, and it's otherwise too close to tell if one is within that margin. Signs are counted likewise. A percentage is null where the mean size is within the margin. Agreement between methods doesn't show that they're right.", "quantities": [{"quantity": "the free-energy barrier at 25 °C, in kJ/mol, as the largest rise from the separate reactants, their complex or an intermediate", "methods_and_checks": ["Each cluster is a free molecule, whose name gives the bond that breaks after a dash, or as atoms 1 and 2 of its SMILES, and one step's rate isn't a film's etch rate. The functionals' values are def2-TZVPD single points by PySCF 2.15.1, in SMD water unless another continuum is named, on B3LYP-D4's structures, which a learned potential proposed, and with B3LYP-D4's vibrations. Any CCSD(T) is Psi4 1.11's DLPNO, with MP2's correction to the basis limit and ωB97M-V's solvation. The separate reactants are the cluster alone, and the etchant with its waters, each at 1 mol/L but for water, which is pure. Every method's barrier is along the path whose top is the lowest found by ωB97M-V, though it may start from a minimum beside that path, and every method's highest free energy is on that same path, which needn't be the lowest by the other methods. These calculations missed their check against measurements. ωB97M-V's barriers are 13 kJ/mol (17%) off on average for molecules in water, and order 49 of 53 clearly different pairs rightly, but its differences are about as far off as the measured ones are large. Against films' etch rates it's 27 kJ/mol (30%) off for Si, Ge and their compounds, and 44 (54%) too low for metals' oxides. It orders only 24 of 35 clear pairs of films rightly, and wrongly makes nitride faster than silica in dilute HF, and Ge slower than Si in H₂O₂.", "In our oxidations by peroxides, ωB97M-V is on average 14 kJ/mol (about 12% of the barrier) above CCSD(T) at 100 highest saddles whose O–O is over 1.7 Å, by up to 49, but on average level with it at 292 shorter ones. So a barrier with a long O–O is probably too high, and its choice between two mechanisms with unlike O–O lengths is unreliable.", "The products' complex is the lowest oxidised form that was found, which may lie further steps beyond the last saddle."], "members": [{"member": "SiH(SiH₃)₂–H", "note": "Oxidation in several steps. Its record lists a doubt.", "ωB97M-V": 154.7, "PBE0-D3(BJ)": 145.7, "LC-ωPBE-D3(BJ)": 174.5, "ωB97M-V in C-PCM": 159.5}, {"member": "GeH(GeH₃)₂–H", "note": "Oxidation in one step. Its record lists a doubt.", "ωB97M-V": 163.4, "PBE0-D3(BJ)": 125.6, "r²SCAN-D4": 86.9, "LC-ωPBE-D3(BJ)": 187.6, "ωB97M-V in C-PCM": 176.8}]}, {"quantity": "the path's highest free energy above the separate reactants at 25 °C, in kJ/mol", "methods_and_checks": ["Each cluster is a free molecule, whose name gives the bond that breaks after a dash, or as atoms 1 and 2 of its SMILES, and one step's rate isn't a film's etch rate. The functionals' values are def2-TZVPD single points by PySCF 2.15.1, in SMD water unless another continuum is named, on B3LYP-D4's structures, which a learned potential proposed, and with B3LYP-D4's vibrations. Any CCSD(T) is Psi4 1.11's DLPNO, with MP2's correction to the basis limit and ωB97M-V's solvation. The separate reactants are the cluster alone, and the etchant with its waters, each at 1 mol/L but for water, which is pure. Every method's barrier is along the path whose top is the lowest found by ωB97M-V, though it may start from a minimum beside that path, and every method's highest free energy is on that same path, which needn't be the lowest by the other methods. These calculations missed their check against measurements. ωB97M-V's barriers are 13 kJ/mol (17%) off on average for molecules in water, and order 49 of 53 clearly different pairs rightly, but its differences are about as far off as the measured ones are large. Against films' etch rates it's 27 kJ/mol (30%) off for Si, Ge and their compounds, and 44 (54%) too low for metals' oxides. It orders only 24 of 35 clear pairs of films rightly, and wrongly makes nitride faster than silica in dilute HF, and Ge slower than Si in H₂O₂.", "In our oxidations by peroxides, ωB97M-V is on average 14 kJ/mol (about 12% of the barrier) above CCSD(T) at 100 highest saddles whose O–O is over 1.7 Å, by up to 49, but on average level with it at 292 shorter ones. So a barrier with a long O–O is probably too high, and its choice between two mechanisms with unlike O–O lengths is unreliable.", "The products' complex is the lowest oxidised form that was found, which may lie further steps beyond the last saddle."], "members": [{"member": "SiH(SiH₃)₂–H", "ωB97M-V": 154.7, "PBE0-D3(BJ)": 145.7, "LC-ωPBE-D3(BJ)": 174.5, "ωB97M-V in C-PCM": 159.5}, {"member": "GeH(GeH₃)₂–H", "ωB97M-V": 163.4, "PBE0-D3(BJ)": 125.6, "r²SCAN-D4": 86.9, "LC-ωPBE-D3(BJ)": 187.6, "ωB97M-V in C-PCM": 176.8}]}, {"quantity": "the free energy of the whole reaction with the neutral reagent, between separate molecules with no explicit water at 25 °C, in kJ/mol", "methods_and_checks": ["Each cluster is a free molecule, whose name gives the bond that breaks after a dash, or as atoms 1 and 2 of its SMILES, and one step's rate isn't a film's etch rate. The functionals' values are def2-TZVPD single points by PySCF 2.15.1, in SMD water unless another continuum is named, on B3LYP-D4's structures, which a learned potential proposed, and with B3LYP-D4's vibrations. Any CCSD(T) is Psi4 1.11's DLPNO, with MP2's correction to the basis limit and ωB97M-V's solvation. The separate reactants are the cluster alone, and the etchant with its waters, each at 1 mol/L but for water, which is pure.", "Against eight measured equilibria, ωB97M-V's net reactions are 28 kJ/mol (109%) too favourable for the four in which HF replaces a borate's OH, and 6 (47%) off on average for the rest."], "members": [{"member": "SiH(SiH₃)₂–H", "ωB97M-V": -398.8, "PBE0-D3(BJ)": -393.0, "r²SCAN-D4": -395.1, "LC-ωPBE-D3(BJ)": -399.4, "CCSD(T)": -409.6, "ωB97M-V in C-PCM": -396.2}, {"member": "GeH(GeH₃)₂–H", "ωB97M-V": -351.1, "PBE0-D3(BJ)": -346.7, "r²SCAN-D4": -348.1, "LC-ωPBE-D3(BJ)": -351.4, "CCSD(T)": -360.8, "ωB97M-V in C-PCM": -342.4}], "agreement": {"margin": 4.0, "all methods": {"on_each_member's_sign": {"agree": 2, "disagree": 0}, "on_each_pair's_order": {"agree": 1, "disagree": 0}}, "PBE0-D3(BJ) against ωB97M-V": {"on_each_member's_sign": {"agree": 2, "disagree": 0}, "on_each_pair's_order": {"agree": 1, "disagree": 0}, "mean_difference": 5.1, "mean_absolute_difference_as_percent_of_the_mean_size": 1.4, "mean_absolute_difference_in_changes_between_members_as_percent_of_their_mean_size": 2.9}, "r²SCAN-D4 against ωB97M-V": {"on_each_member's_sign": {"agree": 2, "disagree": 0}, "on_each_pair's_order": {"agree": 1, "disagree": 0}, "mean_difference": 3.35, "mean_absolute_difference_as_percent_of_the_mean_size": 0.9, "mean_absolute_difference_in_changes_between_members_as_percent_of_their_mean_size": 1.5}, "LC-ωPBE-D3(BJ) against ωB97M-V": {"on_each_member's_sign": {"agree": 2, "disagree": 0}, "on_each_pair's_order": {"agree": 1, "disagree": 0}, "mean_difference": -0.45, "mean_absolute_difference_as_percent_of_the_mean_size": 0.1, "mean_absolute_difference_in_changes_between_members_as_percent_of_their_mean_size": 0.6}, "CCSD(T) against ωB97M-V": {"on_each_member's_sign": {"agree": 2, "disagree": 0}, "on_each_pair's_order": {"agree": 1, "disagree": 0}, "mean_difference": -10.2, "mean_absolute_difference_as_percent_of_the_mean_size": 2.7, "mean_absolute_difference_in_changes_between_members_as_percent_of_their_mean_size": 2.3}, "ωB97M-V in C-PCM against ωB97M-V": {"on_each_member's_sign": {"agree": 2, "disagree": 0}, "on_each_pair's_order": {"agree": 1, "disagree": 0}, "mean_difference": 5.65, "mean_absolute_difference_as_percent_of_the_mean_size": 1.5, "mean_absolute_difference_in_changes_between_members_as_percent_of_their_mean_size": 12.8}}}]}